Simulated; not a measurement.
{"film": "amorphous sp²-bonded BN", "guest": "Ru", "charge": "+1", "method": "Plane-wave PAW DFT in our DFT code, at Γ, in fixed periodic cells with one added atom of the guest. Many starts were proposed by a learned potential, and r²SCAN found every structure here, with a cutoff of 330 eV, coarse grids and a held total spin. Energies are single points at those structures, with a free spin and the program's search for lower electronic states, in r²SCAN, r²SCAN+rVV10 and PBEsol at 570 eV, and in HSE06 and DD-PBE0 at 510 eV. (The cutoffs are smooth, and the program's warnings quote their upper ends, 10% higher.) Another method may prefer another site, spin or path than r²SCAN's. DD-PBE0 is PBE0 with 1/ε∞ of exact exchange, here 0.27. A full shell with a wide gap was tested for a magnetic state only in r²SCAN. There is no spin–orbit coupling, and no thermal or zero-point term. A cell's highest filled and lowest empty Kohn–Sham levels are given where they lie at the guest, shifted for its images, which can put them outside the gap.", "cells": "The film is modelled by 5 periodic cells, with no surface, which were chosen from 12 for a low energy and a wide gap. Each was built from chosen groups, with no dangling bond, by Wooten, Winer and Weaire's bond switching on our own rough springs, at a chosen 2.1 g/cm³, so its chemistry is assumed, and a deposited film has more defects. The learned potential PET-MAD-S 1.6 then relaxed each, with or without a brief anneal, and kept whichever of 20 or more local disturbances lowered it, and r²SCAN+rVV10 relaxed it to zero stress. This record uses 3 of them.", "check_against_measurements": "This film and charge haven't been checked. In the method's main check, which it missed, singly charged ions' barriers in SiO₂ and As₂Se₃ were about a quarter too low. Six looser comparisons were from 56% too low to 31% too high, and four disputed or doubtful measurements were missed by factors of 2 to 9.", "known_errors": "Cells' barriers scatter by a median 21% of their mean. A missed chain leaves a barrier too high, and a missed site too low. Searched twice as hard from another seed, 11 barriers under 2.8 eV moved by a mean of 7% (37% at worst). Higher ones are usually too high: 11 moved by a mean of 12% (39% at worst), mostly downwards. The RPA, at r²SCAN's structures, differed from 113 full shells' barriers by a mean of 4%, and VASP's r²SCAN from 14 barriers by 1%. In cells four times as large, 9 barriers at charge +1 moved by a mean of 1.4%, and 3 other saddles weren't found again. Real films have rarer and deeper traps, and other defects, than a few small cells do.", "film_alone": {"atoms_in_a_cell": {"B": 66, "N": 66}, "density_g_per_cm3": 2.14, "r²SCAN_permittivity_at_Γ_as_a_median_of_three_cells": {"static": 5.74, "optical": 3.69}, "gap_at_Γ_eV": {"r²SCAN": 2.53, "r²SCAN+rVV10": 2.5, "PBEsol": 1.99, "HSE06": 3.39, "DD-PBE0": 4.33}, "flaws_summed_over_these_cells": {"B with 4 bonds": 2}}, "definitions": "A cell's barrier is the highest top on the lowest chain of hops found that takes the guest from its lowest site to a site at least 10 Å away, and counts from the lowest site. The search, in r²SCAN, pulled the guest from the low sites in many directions, ran elastic bands between some of them, converged the saddles that mattered, and relaxed to both sides of each. The other methods were run only at the first site and r²SCAN's one or two highest tops, so they can miss their own highest. It's that atom's own barrier, with no field and no other defect. The charge is the whole cell's, and the barrier has no correction for its images. The film's strain energy is that of its atoms as they stand, with the guest taken away, over the untouched film. Its lasting change compares the last site with the first, each emptied and relaxed. Two of the film's atoms count as bonded up to 0.33 Å over their covalent radii's sum, unless both are Si, Ge, B or P and they share two or more N, O or C neighbours. A bond is listed as broken or made only if their distance also changes by over 0.5 Å, and a metal's contacts with metals, Si or Ge aren't listed.", "this_charge's_mean_energy_over_the_stablest_at_mid-gap_eV": {"HSE06": 0.27}, "mean_barrier_eV": {"r²SCAN": 2.04, "r²SCAN+rVV10": 2.04, "PBEsol": 2.08, "HSE06": 2.07, "DD-PBE0": 2.06}, "methods_spread_percent_of_r²SCAN's": 2, "methods_agree_on_the_cells'_order": true, "rates": {"about": "log₁₀ of the rate a second of such a move, from each method's mean barrier, with an assumed prefactor of 10¹³ a second, no field, and the film and the charge unchanged. An error of 0.2 eV is 1.5 powers of ten at 400 °C.", "100 °C": {"r²SCAN": -14.6, "r²SCAN+rVV10": -14.6, "PBEsol": -15.1, "HSE06": -15.0, "DD-PBE0": -14.8, "r²SCAN's_slowest_and_fastest_cells": [-21.7, -9.5]}, "400 °C": {"r²SCAN": -2.3, "r²SCAN+rVV10": -2.3, "PBEsol": -2.6, "HSE06": -2.5, "DD-PBE0": -2.4, "r²SCAN's_slowest_and_fastest_cells": [-6.3, 0.5]}}, "by_cell": {"cell 1": {"search": "6 paths that a learned potential proposed, 390 pulls (8 of them drawing together atoms of the film that had lost a bond) and 17 bands met 156 sites and 55 converged saddles, in 20,188 force calls, of which the last 4,388 gained little or nothing.", "barrier_eV": {"r²SCAN": 2.57, "r²SCAN+rVV10": 2.56, "PBEsol": 2.45, "HSE06": 2.55, "DD-PBE0": 2.55}, "r²SCAN": {"lowest_site": {"film's_bonds_changed": {"broken": {"B–N": 1}, "made": {"B–N": 1}}, "neighbours_Å": "N 1.93, B 2.10, N 2.21, N 2.21, N 2.21, B 2.34", "guest's_Bader_charge_e": 0.68, "cell's_moment_μB": 1.0, "guest's_Hirshfeld_moment_μB": 0.67, "highest_filled_level": {"over_the_film's_valence_edge_eV": -0.35, "share_on_the_guest": 0.35}, "lowest_empty_level": {"over_the_film's_valence_edge_eV": 0.99, "share_on_the_guest": 0.53}, "film's_strain_energy_eV": 3.12, "atoms_within_3.6_Å_of_the_guest_xyz": "N -1.23 -1.47 0.17; B 1.75 -1.10 0.40; N -0.23 0.76 2.06; N -0.78 2.06 -0.02; N -0.27 -1.04 -1.93; B -1.27 1.48 1.29; B 1.19 -1.22 -1.75; B -1.10 -2.07 -1.14; B -0.93 -2.23 1.36; N 1.86 -1.99 -0.72; B 1.00 1.63 2.08; B 0.33 2.95 0.17; B -1.65 2.30 -1.16; B -0.49 -0.10 -3.04; B -0.44 -0.33 3.07; N 0.33 1.11 -3.04; N -0.73 -1.70 2.73; N 2.81 -1.06 1.37; N 2.68 2.07 -0.23; B 1.71 0.88 -2.85; N 2.36 1.23 2.18; N 2.08 -0.55 -2.72; N 0.77 3.01 1.59; N -2.64 1.64 1.62"}, "highest_top": {"distance_from_the_lowest_site_Å": 7.1, "film's_bonds_changed_since_then": {"broken": {"B–N": 3}, "made": {"B–N": 3}}, "neighbours_Å": "B 2.15, N 2.17, B 2.21, N 2.26, N 2.35, N 2.35, B 2.37, N 2.40, N 2.71, B 2.79", "guest's_Bader_charge_e": 0.65, "cell's_moment_μB": 1.0, "guest's_Hirshfeld_moment_μB": 0.82, "highest_filled_level": {"over_the_film's_valence_edge_eV": -0.26, "share_on_the_guest": 0.65}, "lowest_empty_level": {"over_the_film's_valence_edge_eV": 0.9, "share_on_the_guest": 0.55}, "film's_strain_energy_eV": 0.86}, "hops": [{"top_eV": 2.37, "neighbours_at_the_top_Å": "N 2.01, N 2.03, B 2.13, N 2.14, B 2.16, N 2.30, N 2.36, N 2.59", "next_site_eV": 0.66, "neighbours_there_Å": "N 2.06, N 2.08, N 2.12, B 2.15, N 2.16, B 2.29", "guest_moves_Å": 3.3, "film's_largest_move_Å": 1.2, "lesser_sites_passed": 5}, {"top_eV": 2.07, "neighbours_at_the_top_Å": "N 2.08, N 2.13, B 2.21, B 2.35, N 2.44, N 2.51", "next_site_eV": 1.42, "neighbours_there_Å": "B 2.06, N 2.09, N 2.13, N 2.19, N 2.26, B 2.40", "guest_moves_Å": 3.4, "film's_largest_move_Å": 0.2, "lesser_sites_passed": 3}, {"top_eV": 2.57, "neighbours_at_the_top_Å": "B 2.15, N 2.17, B 2.21, N 2.26, N 2.35, N 2.35, B 2.37, N 2.40, N 2.71, B 2.79", "next_site_eV": 1.31, "neighbours_there_Å": "B 1.98, N 2.10, N 2.15, N 2.19, B 2.33, N 2.38, B 2.41", "guest_moves_Å": 2.9, "film's_largest_move_Å": 0.2, "lesser_sites_passed": 3}, {"top_eV": 2.22, "neighbours_at_the_top_Å": "N 2.11, N 2.12, B 2.14, B 2.34, N 2.48, N 2.65, B 2.68", "next_site_eV": 1.78, "neighbours_there_Å": "B 2.10, N 2.20, N 2.28, N 2.34", "guest_moves_Å": 2.0, "film's_largest_move_Å": 0.2, "lesser_sites_passed": 2}, {"top_eV": 2.25, "neighbours_at_the_top_Å": "N 2.17, B 2.20, N 2.22, N 2.22, B 2.37, N 2.67, B 2.85", "next_site_eV": 1.15, "neighbours_there_Å": "N 2.07, N 2.17, N 2.20, B 2.23, B 2.27, B 2.78", "guest_moves_Å": 1.3, "film's_largest_move_Å": 0.4}, {"top_eV": 2.08, "neighbours_at_the_top_Å": "B 1.98, N 2.13, N 2.19, N 2.27, N 2.38", "next_site_eV": 1.93, "neighbours_there_Å": "N 2.03, B 2.04, N 2.16, N 2.22", "guest_moves_Å": 1.2, "film's_largest_move_Å": 0.2}], "film's_bonds_changed_at_the_end": {"broken": {"B–N": 3}, "made": {"B–N": 3}}, "lasting_change_in_the_film_eV": -0.04}}, "cell 2": {"search": "138 pulls and 7 bands met 72 sites and 12 converged saddles, in 6,328 force calls, of which the last 3,980 gained little or nothing.", "barrier_eV": {"r²SCAN": 1.66, "r²SCAN+rVV10": 1.65, "PBEsol": 1.9, "HSE06": 1.7, "DD-PBE0": 1.67}, "r²SCAN": {"lowest_site": {"film's_bonds_changed": {"broken": {"B–N": 1}, "made": {"B–N": 2}}, "neighbours_Å": "B 2.20, N 2.20, N 2.21, N 2.22, N 2.31, B 2.42, B 2.47, N 2.49", "guest's_Bader_charge_e": 0.64, "cell's_moment_μB": 1.0, "guest's_Hirshfeld_moment_μB": 0.9, "lowest_empty_level": {"over_the_film's_valence_edge_eV": 1.82, "share_on_the_guest": 0.69}, "film's_strain_energy_eV": -2.0, "atoms_within_3.6_Å_of_the_guest_xyz": "B -0.40 0.87 -1.98; N 1.13 0.95 -1.63; N -1.21 -0.69 1.71; N -0.90 -0.58 -1.94; N 0.99 0.48 2.03; B -1.92 0.57 1.36; B 0.40 1.79 1.65; N -1.05 1.75 1.42; B -0.19 -0.24 2.71; B -2.28 -1.05 -1.59; B 1.86 2.10 -1.09; B -1.71 -2.05 1.56; N -0.98 -2.91 0.66; B 2.39 -0.02 2.08; B 1.89 0.27 -2.66; B -0.16 -1.17 -3.11; N -1.15 1.74 -2.75; N 1.14 2.99 1.43; B -1.71 2.99 1.00; N 1.24 -0.86 -3.25; N -3.34 0.65 1.15"}, "highest_top": {"distance_from_the_lowest_site_Å": 8.3, "film's_bonds_changed_since_then": "none", "neighbours_Å": "B 2.08, N 2.12, N 2.40, B 2.71, N 2.75", "guest's_Bader_charge_e": 0.59, "cell's_moment_μB": 1.0, "guest's_Hirshfeld_moment_μB": 0.89, "highest_filled_level": {"over_the_film's_valence_edge_eV": 0.13, "share_on_the_guest": 0.66}, "lowest_empty_level": {"over_the_film's_valence_edge_eV": 1.33, "share_on_the_guest": 0.61}, "film's_strain_energy_eV": -2.21, "atoms_within_3.6_Å_of_the_guest_xyz": "B 0.11 -0.22 -2.07; N 1.17 -1.01 -1.45; N -0.44 -2.35 -0.18; N 0.25 1.23 -2.13; B 2.26 -0.92 -0.48; N -1.23 -0.90 -2.07; B -2.33 -0.26 -1.36; B 0.98 -2.44 -0.79; N -0.51 2.56 0.85; B -1.09 -2.25 -1.50; N 2.14 -2.17 0.19; B 1.43 2.05 -1.79; B -0.77 2.06 2.18; N 3.21 0.12 -0.43; N -2.68 1.14 -1.48; N 0.05 1.31 3.05; N -3.14 -1.02 -0.39; B 1.50 1.22 2.77; B -0.99 -3.18 0.89; B 0.66 3.37 0.35; B -2.13 2.47 -1.50"}, "hops": [{"top_eV": 1.43, "neighbours_at_the_top_Å": "B 2.18, N 2.20, B 2.26, N 2.29, B 2.33, N 2.47", "next_site_eV": 0.19, "neighbours_there_Å": "N 2.17, N 2.17, B 2.20, N 2.23, N 2.72, B 2.85", "guest_moves_Å": 5.0, "film's_largest_move_Å": 0.4, "lesser_sites_passed": 2}, {"top_eV": 1.15, "neighbours_at_the_top_Å": "N 2.06, N 2.27, B 2.32, N 2.41, B 2.45, N 2.50, N 2.54, B 2.57", "next_site_eV": 0.19, "neighbours_there_Å": "N 2.05, B 2.10, N 2.12, N 2.13, B 2.25, N 2.43, B 2.56", "guest_moves_Å": 1.6, "film's_largest_move_Å": 0.5}, {"top_eV": 1.52, "neighbours_at_the_top_Å": "N 2.09, N 2.10, B 2.18, B 2.28, N 2.33, N 2.37, B 2.41", "next_site_eV": 0.4, "neighbours_there_Å": "N 2.12, B 2.15, B 2.17, N 2.20, N 2.22, N 2.34", "guest_moves_Å": 1.7, "film's_largest_move_Å": 0.2}, {"top_eV": 1.66, "neighbours_at_the_top_Å": "B 2.08, N 2.12, N 2.40, B 2.71, N 2.75", "next_site_eV": 0.59, "neighbours_there_Å": "N 2.14, N 2.15, N 2.23, B 2.24, N 2.37", "guest_moves_Å": 3.7, "film's_largest_move_Å": 0.3, "lesser_sites_passed": 4}, {"top_eV": 0.84, "neighbours_at_the_top_Å": "N 2.11, B 2.19, N 2.49, N 2.74", "next_site_eV": 0.28, "neighbours_there_Å": "N 2.12, N 2.15, B 2.22, N 2.28, B 2.36, B 2.40, N 2.48", "guest_moves_Å": 3.0, "film's_largest_move_Å": 0.6, "lesser_sites_passed": 2}, {"top_eV": 1.29, "neighbours_at_the_top_Å": "N 2.04, B 2.10, N 2.15, B 2.18, B 2.21, N 2.25", "next_site_eV": 1.16, "neighbours_there_Å": "N 2.05, B 2.07, B 2.10, N 2.17, N 2.17, B 2.24", "guest_moves_Å": 1.2, "film's_largest_move_Å": 0.3}], "film's_bonds_changed_at_the_end": "none", "lasting_change_in_the_film_eV": 0.0}}, "cell 3": {"search": "9 paths that a learned potential proposed, 396 pulls (63 of them drawing together atoms of the film that had lost a bond) and 16 bands met 243 sites and 41 converged saddles, in 28,994 force calls, of which the last 5,155 gained little or nothing.", "barrier_eV": {"r²SCAN+rVV10": 1.9, "HSE06": 1.95, "DD-PBE0": 1.95}, "r²SCAN": {"lowest_site": {"film's_bonds_changed": {"broken": {"B–N": 14}, "made": {"B–N": 18}}, "neighbours_Å": "N 2.06, B 2.09, N 2.23, N 2.24, N 2.31, B 2.71", "guest's_Bader_charge_e": 0.59, "cell's_moment_μB": 1.0, "guest's_Hirshfeld_moment_μB": 0.86, "highest_filled_level": {"over_the_film's_valence_edge_eV": -0.26, "share_on_the_guest": 0.67}, "lowest_empty_level": {"over_the_film's_valence_edge_eV": 1.31, "share_on_the_guest": 0.46}, "film's_strain_energy_eV": -8.37, "atoms_within_3.6_Å_of_the_guest_xyz": "N 1.03 1.47 1.02; B 0.58 -1.89 -0.67; N -0.82 -1.91 -0.80; N 1.00 1.49 -1.34; N 1.45 -1.71 0.57; B 1.74 0.33 -1.87; B 1.58 2.08 -0.09; B -1.23 0.14 2.40; B 2.67 -0.91 0.26; B 0.98 1.44 2.44; N 2.74 -0.57 -1.24; N 0.05 0.48 3.03; B 0.09 2.29 -2.20; N 1.08 -2.18 -2.11; B -2.01 -2.52 -0.32; B 0.41 -1.09 -3.02; B 1.27 -2.28 1.95; N -2.23 1.16 2.14; N -1.78 -1.22 2.56; B -1.32 -2.45 1.93; N -1.62 3.06 0.54; N 1.37 -0.06 -3.28; B -1.48 -2.35 -2.22"}, "highest_top": {"distance_from_the_lowest_site_Å": 2.5, "film's_bonds_changed_since_then": "none", "neighbours_Å": "N 2.00, B 2.08, N 2.17, B 2.17, N 2.34", "guest's_Bader_charge_e": 0.65, "cell's_moment_μB": 3.0, "guest's_Hirshfeld_moment_μB": 2.19, "highest_filled_level": {"over_the_film's_valence_edge_eV": -0.06, "share_on_the_guest": 0.43}, "lowest_empty_level": {"over_the_film's_valence_edge_eV": 0.88, "share_on_the_guest": 0.66}, "film's_strain_energy_eV": -7.7, "atoms_within_3.6_Å_of_the_guest_xyz": "N -1.27 1.50 -0.38; B 0.78 -1.34 -1.38; N 1.81 -1.18 -0.22; B -1.30 1.39 1.05; B -0.47 1.57 -1.56; N -0.47 -2.08 -0.96; N -2.04 0.23 1.58; B 1.66 -1.87 1.12; B -0.67 -2.66 0.43; B 2.79 -0.04 -0.22; N -0.36 2.11 1.90; N 2.51 1.16 -0.95; N 0.43 -2.65 1.41; N 0.79 -1.01 -2.84; N -0.94 1.01 -2.86; N 0.55 2.67 -1.93; B -0.19 -0.06 -3.43; B -1.40 -2.33 -2.13; B -3.32 -0.14 0.99; B 1.91 2.28 -1.84"}, "hops": [{"top_eV": 1.63, "top_is": "the highest point of a pull or a band, as no saddle converged", "neighbours_at_the_top_Å": "N 2.06, N 2.08, B 2.15, N 2.17, B 2.21", "next_site_eV": 0.69, "neighbours_there_Å": "N 2.11, B 2.13, N 2.15, B 2.18, N 2.19, B 2.24, N 2.28, B 2.30, N 2.35", "guest_moves_Å": 2.7, "film's_largest_move_Å": 0.3, "lesser_sites_passed": 1}, {"top_is": "the highest point of a pull or a band, as no saddle converged", "neighbours_at_the_top_Å": "N 2.00, B 2.08, N 2.17, B 2.17, N 2.34", "next_site_eV": 0.49, "neighbours_there_Å": "N 2.08, N 2.12, N 2.16, B 2.28, B 2.37, N 2.44", "guest_moves_Å": 2.7, "film's_largest_move_Å": 0.5}, {"top_eV": 1.73, "top_is": "the highest point of a pull or a band, as no saddle converged", "neighbours_at_the_top_Å": "N 2.15, B 2.25, B 2.31, N 2.34, N 2.42, N 2.47", "next_site_eV": 1.3, "neighbours_there_Å": "B 2.06, N 2.11, N 2.25, N 2.53, B 2.54, B 2.60", "guest_moves_Å": 1.3, "film's_largest_move_Å": 0.6, "lesser_sites_passed": 1}, {"top_eV": 1.76, "neighbours_at_the_top_Å": "B 2.09, N 2.11, N 2.13, N 2.20, B 2.25", "next_site_eV": 0.63, "neighbours_there_Å": "N 2.03, N 2.13, N 2.16, B 2.21, B 2.25, N 2.56", "guest_moves_Å": 2.4, "film's_largest_move_Å": 0.3, "lesser_sites_passed": 1}, {"top_eV": 1.67, "top_is": "the highest point of a pull or a band, as no saddle converged", "neighbours_at_the_top_Å": "N 2.08, N 2.41, B 2.42", "next_site_eV": 1.43, "neighbours_there_Å": "N 2.09, N 2.27, N 2.41, N 2.47", "guest_moves_Å": 3.0, "film's_largest_move_Å": 0.5, "lesser_sites_passed": 1}, {"top_eV": 1.34, "top_is": "the highest point of a pull or a band, as no saddle converged", "neighbours_at_the_top_Å": "N 2.36, N 2.43, N 2.46, N 2.55", "next_site_eV": 1.32, "neighbours_there_Å": "N 2.14, N 2.28, N 2.53, N 2.60", "guest_moves_Å": 1.4, "film's_largest_move_Å": 0.2}], "film's_bonds_changed_at_the_end": "none", "lasting_change_in_the_film_eV": 0.0}}}, "doubts": ["Some of these results are doubtful; see the notes after them."], "notes_on_the_results": {"doubts": ["At the highest top in cell 2, the state in HSE06 and DD-PBE0 has a moment of about 3 μB, but the structure was found with 1.", "At the highest top in cell 3, the state in r²SCAN, r²SCAN+rVV10, HSE06 and DD-PBE0 has a moment of about 3 μB, but the structure was found with 1.", "The highest top in cell 3 is the highest point of a pull or a band, as no saddle converged, so it's rough."]}, "run_times": ["further relaxations at one charge, in r²SCAN at the searches' cutoff, in our DFT code, 3 runs (133 atoms): 152 to 267 s each on one H200.", "a stretch of the search for hops, in r²SCAN at the searches' cutoff, in our DFT code, 6 runs (133 atoms): 672 to 4,236 s each on one H200.", "searches for saddles and their ends with a learned potential, and not DFT, 4 runs (133 atoms): 231 to 329 s each on one shared H100.", "saddles from proposed paths, in r²SCAN at the searches' cutoff, in our DFT code, 2 runs (133 atoms): 404 to 610 s each on one H200.", "bands that could complete a lower chain, in r²SCAN at the searches' cutoff, in our DFT code (133 atoms): 123 s on one H100.", "single points in r²SCAN, with the search for lower states, in our DFT code, 12 runs (132 to 133 atoms): 87 to 685 s each on 8 vCPUs (AMD EPYC, Intel Xeon).", "single points in r²SCAN, then r²SCAN+rVV10, then PBEsol, with the search for lower states, in our DFT code, 9 runs (133 atoms): 144 to 506 s each on 8 vCPUs (AMD EPYC, Intel Xeon).", "single points in HSE06, then DD-PBE0, with the search for lower states, in our DFT code, 9 runs (133 atoms): 22 to 47 s each on one H200.", "relaxations of the film with the guest taken out, in r²SCAN at the searches' cutoff, in our DFT code, 3 runs (132 atoms): 343 to 1,061 s each on 4 vCPUs (AMD EPYC, Intel Xeon)."]}